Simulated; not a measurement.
{"step": "RhF6* + AlH3* → RhF5* + AlH3F*", "face": "Rh(111)", "about": "Part of a network of reactions for the thermal atomic layer deposition of Rh on itself. The slab was cut from the crystal at rev-vdW-DF2's lattice (a = 3.811 Å), and is 6.6 Å thick, with its lowest 50% of atoms held. In rev-vdW-DF2's tests of this slab with Cl, CO and an adatom, a finer k-mesh than the energies' moved an energy of adsorption by up to 0.01 eV (0.6%), a wider cell (where the site was the same) by 0.04 eV (2.1%), and more held layers by 0.06 eV (3.0%), where the percentages are of those energies' mean size. The clean slab has no moment in rev-vdW-DF2, but r²SCAN+rVV10 has a magnetic state that is 3 meV an atom lower, which isn't used.", "method": "Plane-wave PAW DFT in our DFT code. rev-vdW-DF2 made the structures and vibrations, from starts that learned potentials proposed, and r²SCAN+rVV10, optB88-vdW and RPBE are single points on those structures. optB88-vdW is close kin to rev-vdW-DF2, so their agreement shows little, and RPBE has no dispersion, so it binds large fragments too weakly. A star marks what is adsorbed. Each fragment is alone in its cell on a clean face, where a film that grows is crowded and rough. Energies are electronic, with no zero-point energy unless they say so. The slab is Rh64, with its lowest 32 atoms held, in a cell of 1.01 nm² by 25 Å, with a dipole correction. Its k-mesh is 2×2 shifted for structures and 3×3 shifted for energies, which are extrapolated from a Gaussian smearing of 0.2 eV. Each energy had a search for lower electronic states. rev-vdW-DF2's also tested for a magnet, and the other methods have spin only where it found one. Reactants and products are each at their lowest found, and apart, from runs that aren't among those timed here. For a metal complex that any cycle doses, a whole silane, H2, O2, O3 and N2O, that is only among the forms in which it lands from the gas.", "search": "The learned potential PET-MAD began 36 scans and 80 guesses with the bonds half made, and refined the lowest.", "known_errors": ["Against 9 binding energies of H, O and small molecules on Ru, Rh and Ir, derived from measurements, the mean absolute error was 0.33 eV (29% of the mean size) in rev-vdW-DF2, 0.49 (43%) in r²SCAN+rVV10, 0.33 (29%) in optB88-vdW and 0.29 (25%) in RPBE. In rev-vdW-DF2, all of them were too strong. RPBE's error is mostly that of NH₃ and two alkanes, which it binds too weakly or not at all. In rev-vdW-DF2, 7 differences between them of over 0.2 eV (0.61 on average) were 25% off, and 100% had the right sign. So rev-vdW-DF2 missed our pass mark (0.2 eV and 25%, with differences under 50% off and 85% right in sign). Trends between faces are barely tested. No measured case had a halogen, a precursor or a large ligand, or was on Mo or a compound.", "In all 26 whole reactions that were checked against tabulated enthalpies (of metal halides, carbonyls and RuO₄), all four methods put the way from the gaseous precursor to the film too far uphill, by a mean 1.6 to 1.9 eV a molecule (47% to 57% of the mean size). Their spread doesn't show this error, and how it's shared among the steps is unknown.", "A random 162 steps were searched again on PET-MAD alone, about three times as hard and from another seed. In rev-vdW-DF2 its top was over 0.1 eV lower (about 14% of a typical barrier) in 24, and that much higher in 11. Only 10 of the lower ones were converged saddles that lead to the products, and those were at most 0.5 eV lower.", "As a test of the program alone, VASP made r²SCAN+rVV10 single points on the same structures for 1099 steps of smaller fragments without spin. Its barriers differed from our DFT code's by a mean 0.004 eV (0.6% of their mean size), and by at most 0.03."], "outcome": "Its barrier is unknown, which doesn't show that the step is slow. The search with the potential found no path from these reactants to these products.", "reaction_energy_eV": {"rev-vdW-DF2": -3.43, "r²SCAN+rVV10": -3.89, "optB88-vdW": -3.34, "RPBE": -3.01, "range": "0.88 eV, 26% of their mean size (0.55 eV without RPBE)", "signs": "agree"}, "notes": ["RhF6* is taken as it lands from the gas, with no full bond from its Rh to the slab. A form with one may be much lower, and may be the one in which it lands on another face."], "notes_on_the_results": {"doubts": ["RhF6* has a moment, but r²SCAN+rVV10 would make the whole slab a magnet. So that method ran without spin, and its energy includes rev-vdW-DF2's change with spin, of -0.07 eV."]}, "run_times": ["a search for a fragment's poses with the learned potential PET-MAD (71 atoms): 843 s on 16 vCPUs (AMD EPYC).", "a search for a step's saddles with the learned potential PET-MAD (75 atoms): 2,830 s on 16 vCPUs (Intel Xeon)."]}